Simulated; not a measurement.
{"title": "Selective deposition: CoCp(CO)₂ [dicarbonyl(cyclopentadienyl)cobalt] on a layer of the inhibitor AcOH [acetic acid] on bare Cu(111)", "layer": {"each_molecule_binds_by": "AcOH → C₂H₃O₂* + ½ H₂", "molecules_in_the_full_cell": 10, "molecules_per_nm2": 6.7, "note": "The layer is taken as given here, whether or not it would form and last at a process's temperature."}, "notation": "A star marks what is bound to the surface, and an inhibitor's group is written as its formula in square brackets.", "series": [{"series": "Selective deposition: CoCp(CO)₂ [dicarbonyl(cyclopentadienyl)cobalt] on a layer of AcOH [acetic acid] on each surface", "what_changes": "the surface"}, {"series": "Selective deposition: each precursor on a layer of AcOH [acetic acid] on bare Cu(111)", "what_changes": "the precursor"}, {"series": "Selective deposition: CoCp(CO)₂ [dicarbonyl(cyclopentadienyl)cobalt] on a layer of each inhibitor on bare Cu(111)", "what_changes": "the inhibitor"}], "method": {"slab": "The slab was cut from the bulk crystal, with 4 atomic layers. The lowest 2 are held at the bulk's places. Its pattern was then repeated in a wider cell. Learned potentials proposed the layer's packing. For this record DFT relaxed all but the 54 held atoms of the slab's 178 (Cu₁₀₈C₂₀H₃₀O₂₀), in a periodic cell of 13.08 by 13.08 Å at 120° (1.48 nm²) that is 30 Å high. Those atoms and that height are the full layer's.", "dft": "Plane-wave PAW DFT, with a cutoff of 540 eV (around which the plane waves fade out), a 2×2 mesh of k-points shifted from Γ by 0.5 and 0.5 of a step, Gaussian smearing of 0.2 eV and a dipole correction. Each gas is one molecule in a box, at the same cutoff. Structures were converged on r²SCAN+rVV10's own forces, to 0.05 eV/Å, or at worst 0.1, unless a doubt says otherwise, by our optimiser, in which a learned potential only chooses the next point. Each energy is then a single point with a search for lower electronic states, magnetic ones included. The values in optB88-vdW and rev-vdW-DF2 are such single points on r²SCAN+rVV10's structures, and not those methods' own minima or saddles.", "search": "The structures were proposed by the potential PET-MAD (PET-MAD-S 1.6, learned from r²SCAN without spin), with D3(BJ) added. For binding, the whole precursor was dropped on the layer from up to 28 starts, and the lowest were briefly annealed with the layer. A reaction's own start counts as bound too, unless the potential's way in to it has a hump that would hinder it. A lower start behind such a hump is noted, or listed as a reaction if it binds by over 1.8 eV. Each search's energies count from the lowest, in DFT, of a few forms of the layer alone, among them any lower one that it had itself made. These reactions were searched, unless a note says otherwise: the sort that is fastest on the clean face and up to two others, at the roomiest places that the layer leaves, and the likeliest of a few sorts of attack on the inhibitor. For each, the precursor was lowered into the layer from up to 28 starts, held with its bonds half made, and annealed. The lowest structures were climbed to saddles, or scanned along those bonds. Where the top was low, the precursor was also drawn back out by stages, to look for a higher point on its way in. DFT then converged the best path's top and its products, but didn't follow the path between them. A saddle has a negative curvature in DFT along the reacting bonds, and may have soft unstable motions besides. Where none was reached, the top is a structure that springs held, without the springs' energy, which can lie above or below the true saddle. Where the way in has a top too, the values are for the one whose free energy at 500 K is estimated to be higher, and each rate takes whichever is higher by its own method and temperature. A second learned potential also annealed some of the best structures, and its structure is used where DFT found that clearly lower. A lower pose or path, or another reaction altogether, may exist.", "states": "All of these are r²SCAN+rVV10's, unless a key names another method. An atom's number is its place in the cell, and a bonded neighbour is any atom within about 1.3 times the sum of the covalent radii, which at a saddle can be a mere contact. Energies count from the surface before the step, with any arriving gas far away. Atoms' moments are Hirshfeld's. The dipole is the whole cell's, and is positive where its positive end is on top. The room above a site is the mean distance to the inhibitors' nearest heavy atom from points 1.5, 3 and 4.5 Å above it, each counted up to 6 Å. Positions are those of the precursor and the atoms that hold it, with the vacuum along +z.", "rates": "Rates are by transition-state theory, from each named method's energies on r²SCAN+rVV10's structures, with a value for each temperature. The spread is the range of the methods' logarithms. rev-vdW-DF2 and optB88-vdW are close kin, so their agreement shows little. Gases are ideal, with their translation, rigid rotation, symmetry number and spin. Estimated vibrations come from a rule of ours, which turns a gas's rigid motions into soft vibrations and is fitted to calculated ones, so their prefactors are only typical ones. On 919 calculated states, most of them outside that fit, it misses the free energy's thermal part by 12% on average (about 13-fold in a rate at 280 °C), and by far more with bulky ligands, so it's shifted to match a like calculated state where there is one. For a bulky precursor that is bonded or reacting on an insulator's layer, that shift instead comes from fits of ours to how tightly its structure is held, made on about 4,000 calculated states. With each face left out in turn, they miss those states' thermal part by 5% on average (about threefold in a rate at 250 °C). They're less sure in the most crowded states, and at a top that is no saddle. On a conductor's layer the same fits are used, and are less sure, since they were made on insulators. They're corrected there by half of their mean miss on the clean face, for that precursor or else for others. Every site is taken to cover 0.2 nm², to match the calculated one, to ignore its neighbours and to trap each molecule that strikes it while it's empty. Desorption follows from that by detailed balance. “At once” marks a constant over kT/h, about 10¹³ s⁻¹, where this theory fails and no spread is given. A reaction's rate is how fast an unreacted site is converted for good, if that were its only reaction. A product can fall back until its by-product leaves, or until a further step uses it up, which is assumed to take a second. Only the time that a site spends unreacted is counted, so a rate can exceed that step's. The rate includes the wait for a molecule, so it can't exceed the collisions, and methods that all reach that limit may still differ on the barrier. Tunnelling, other conformers and a weakly bound molecule's free gliding are left out, so the spread isn't the whole error. These are single steps on an ideal face, and not rates of growth."}, "known_errors": ["This method's transition states missed our check against measurements: r²SCAN+rVV10 put 18 of 19, mostly of small molecules on silicon and metals, lower against the gas than experiments do, and was off by 0.38 eV on average (76% of their mean size, or 3.7 decades in a rate at 250 °C), and rev-vdW-DF2 by 0.30 eV (59%). A second check judged r²SCAN+rVV10's mean errors by pass marks that we fixed beforehand. Its measurements are mostly of small molecules, and its desorptions mostly of weakly bound ones, near 200 K. The 55 free-energy barriers to desorption from metals were 22% off, mostly too high, which passes, but is no better than guessing one value for all (rev-vdW-DF2 was 30% off, mostly too low, and misses). Without Au and Ag r²SCAN+rVV10's error is 32%, which would miss. The 31 on bare oxides and graphite were 18% off, which passes (rev-vdW-DF2 was 29% off, and misses). The 20 prefactors of desorption were 1.5 decades off, mostly too high, which only just passes, but is no better than guessing one value for all. The 16 free-energy barriers to a first reaction on metals were 26% off, mostly too low, which misses (rev-vdW-DF2 was 26% off, mostly too low, and misses). The 14 free-energy barriers to a layer's decomposition on metals were 51% off, mostly too high, which misses, and is no better than guessing one value for all (rev-vdW-DF2 was 50% off, and misses). The worst was four times too high, in a perfect layer that left its fragments no free site, and 3 more layers gave no value. The 10 chances that a precursor reacts at a collision were 4.2 decades off, too high in 8, which misses, and is no better than guessing one value for all (rev-vdW-DF2 was 4.0 decades off, too high in 8, and misses). About half of those references are our estimates from the dose that saturates a face, whereas the calculation is for its best site. The 12 chances that H₂ or CH₄ reacts at a collision with a metal were 1.6 decades off, too high in 12, which passes (rev-vdW-DF2 was 1.0 decades off, too high in 10, and passes). The 43 full layers' densities were 27% off, which misses. On metals the outcome was right for 42 of 43 molecules that react on heating, and 18 of 27 that leave whole, which misses. Another 5 of its slowest cases hadn't ended. No rate was checked for a precursor of Mo, Ru or Hf, on a native oxide, or for any precursor on a layer.", "The layer is one packing in a small periodic cell, on an ideal slab, and a missing molecule repeats in every cell. A real layer has a range of gaps, and boundaries and dirt, and can spread aside to make room. A co-reactant can also change it, as by hydrolysing a silane's remaining ligands. So these numbers don't say whether a real film grows. No barrier in a layer has been checked against a measurement.", "Forty cases on layers were searched again, from another seed and with twice the effort. In r²SCAN+rVV10, 76 bound states moved by 0.06 eV on average (5% of the binding), and three were lower by 0.2 to 0.9 eV. 126 reactions' tops moved by 0.15 eV (13% of their mean distance from the gas's level): 12 were lower by 0.2 to 1.3 eV, and 14 higher by 0.2 to 1.0. So the fastest rate at 250 °C moved over a hundredfold on 17 of 75 faces. Both searches share their potentials and their rules for sites, and can miss the same path.", "Outside the rates, energies are electronic ones, extrapolated to no smearing, with no zero-point, thermal or entropy terms and no spin–orbit coupling. They hold for this slab and coverage, and the slab's size wasn't varied for this case.", "These are calculated steps on ideal slabs, and no forecast of whether or where a film grows, even where the methods agree. A rule that we built on such steps called 22 of 50 published cases of selective deposition rightly (44%), where always saying “no selectivity” gets 25."], "on_the_full_layer": {"the_layer_alone": {"room_above_the_roomiest_site_Å": 1.8, "work_function_eV": 3.41, "dipole_e_Å": 1.24}, "binding": {"value": {"quantity": "adsorption energy of the whole precursor, which is negative where it binds", "eV": {"r²SCAN+rVV10": -0.45, "optB88-vdW": -0.57, "rev-vdW-DF2": -0.37}, "agreement": "The slab's 3 methods with dispersion agree on the sign, and span 0.20 eV, or 44% of r²SCAN+rVV10's value."}, "held_by": "no bond or hydrogen bond, going by distances", "shortest_distances_Å": {"its C to an inhibitor's H": 2.7}, "height_of_its_Co_above_the_undisturbed_layer's_highest_heavy_atom_Å": 3.1, "bader_charge_of_the_bound_molecule_e": 0.01}, "reactions": [{"sort": "scission of its Co–CO bond", "equation": "CoCp(CO)₂ → Co(C₅H₅)(CO)* + CO*", "outcome": "Its products didn't keep their bonds as DFT relaxed them."}, {"sort": "scission of its Co–C₅H₅ bond", "equation": "CoCp(CO)₂ → Co(CO)₂* + C₅H₅*", "outcome": "Its products didn't keep their bonds as DFT relaxed them."}, {"sort": "an attack at a lone pair of the inhibitor's O", "equation": "[C₂H₃O₂]* + CoCp(CO)₂ → [C₂H₃O₂]Co(C₅H₅)(CO)* + CO", "outcome": "DFT converged a saddle, which in the learned potential leads from the whole precursor to the products. On the way in between the inhibitors, the potential found no hump that lay above both its own top of the reaction and a level 1.1 eV under the gas.", "doubts": ["Some of these results are doubtful; see the notes after them."], "values": [{"quantity": "energy of the saddle, from the layer and the gas apart", "eV": {"r²SCAN+rVV10": 1.28, "optB88-vdW": 1.15, "rev-vdW-DF2": 1.43}, "agreement": "The slab's 3 methods with dispersion agree on the sign, and span 0.28 eV, or 22% of r²SCAN+rVV10's value."}, {"quantity": "barrier, from the bound precursor to the saddle", "eV": {"r²SCAN+rVV10": 1.73, "optB88-vdW": 1.72, "rev-vdW-DF2": 1.81}, "agreement": "The slab's 3 methods with dispersion span 0.09 eV, or 5% of r²SCAN+rVV10's value."}, {"quantity": "reaction energy with all the products on the surface, from the layer and the gas apart", "eV": {"r²SCAN+rVV10": 1.27, "optB88-vdW": 0.96, "rev-vdW-DF2": 1.27}, "agreement": "The slab's 3 methods with dispersion agree on the sign, and span 0.31 eV, or 24% of r²SCAN+rVV10's value."}, {"quantity": "reaction energy with its last product in the gas, from the layer and the gas apart", "eV": {"r²SCAN+rVV10": 1.43, "optB88-vdW": 1.15, "rev-vdW-DF2": 1.39}, "agreement": "The slab's 3 methods with dispersion agree on the sign, and span 0.28 eV, or 20% of r²SCAN+rVV10's value."}], "states": [{"state": "the reaction's top", "energy_eV": 1.28, "lengths_Å": {"Co179–O132": 2.01, "Co179–C190": 2.11}, "height_of_its_Co_above_the_undisturbed_layer's_highest_heavy_atom_Å": 2.1, "bonded_neighbours_Å": {"O132": "C131 1.27, Co179 2.01", "Co179": "C192 1.72, C180 2.05, C190 2.11, C181 2.12, C183 2.15, C184 2.16, C182 2.18, O132 2.01", "C190": "O191 1.15, Co179 2.11"}, "bader_charges_e": {"O132": -1.23, "Co179": 0.95, "C190": 1.05}, "moments_muB": {"cell": 1.5, "O132": 0.04, "Co179": 1.19, "C190": 0.12}, "work_function_eV": 3.51, "dipole_e_Å": 1.17}, {"state": "the products on the surface", "energy_eV": 1.27, "lengths_Å": {"Co179–O132": 1.9, "Co179–C190": 3.6}, "height_of_its_Co_above_the_undisturbed_layer's_highest_heavy_atom_Å": 1.9, "bonded_neighbours_Å": {"O132": "C131 1.28, Co179 1.90", "Co179": "C192 1.72, C180 2.05, C181 2.07, C183 2.09, C184 2.11, C182 2.12, O132 1.90", "C190": "O191 1.13"}, "bader_charges_e": {"O132": -1.21, "Co179": 0.85, "C190": 1.19}, "moments_muB": {"cell": 0.52, "O132": 0.01, "Co179": 0.47, "C190": 0.0}, "work_function_eV": 3.5, "dipole_e_Å": 1.17}, {"state": "the surface without what leaves", "energy_eV": 1.43, "lengths_Å": {"Co179–O132": 1.89}, "height_of_its_Co_above_the_undisturbed_layer's_highest_heavy_atom_Å": 1.9, "bonded_neighbours_Å": {"O132": "C131 1.28, Co179 1.89", "Co179": "C192 1.72, C180 2.04, C181 2.07, C183 2.09, C184 2.11, C182 2.12, O132 1.89"}, "bader_charges_e": {"O132": -1.21, "Co179": 0.86}, "moments_muB": {"cell": 0.54, "O132": 0.02, "Co179": 0.49}, "work_function_eV": 3.43, "dipole_e_Å": 1.23}], "positions_Å": {"the reaction's top": "C131 8.92 3.42 15.22; O132 9.05 3.98 16.35; Co179 9.00 3.45 18.29; C180 8.84 2.04 19.76; C181 7.98 3.12 20.11; C182 6.99 3.22 19.11; C183 7.25 2.20 18.14; C184 8.34 1.42 18.58; H185 9.69 1.70 20.33; H186 8.09 3.77 20.97; H187 6.23 3.98 19.03; H188 6.71 2.07 17.22; H189 8.77 0.56 18.08; C190 8.73 5.51 18.65; O191 9.03 6.17 19.55; C192 10.69 3.65 18.50; O193 11.82 3.77 18.69"}, "notes_on_the_results": {"doubts": ["The single point of the reaction's top lies 0.24 eV below the run that made its structure, so the two are probably in different electronic states."]}}], "not_searched": ["The clean face's reaction CoCp(CO)₂ → C₇H₄CoO₂* + H*, by C–H scission wasn't searched here."], "rates": {"celsius": [150, 250, 350], "gas_pressure_Pa": 10, "log10_collisions_with_a_site_per_second": [4.3, 4.2, 4.2], "the_whole_molecule": {"vibrations": "estimated", "entropy_of_adsorption_J_per_mol_K_at_250_C_and_1_bar": -175, "desorption": {"log10_rate_constant_per_second": {"r²SCAN+rVV10": ["at once", "at once", "at once"], "rev-vdW-DF2": ["at once", "at once", "at once"], "optB88-vdW": [11.7, 12.8, "at once"]}}, "log10_share_of_sites_taken_if_it_did_not_react": {"r²SCAN+rVV10": [-8.9, -9.7, -10.3], "rev-vdW-DF2": [-9.8, -10.4, -10.9], "optB88-vdW": [-7.5, -8.6, -9.3], "spread": [2.3, 1.8, 1.6]}}, "reactions": [{"equation": "[C₂H₃O₂]* + CoCp(CO)₂ → [C₂H₃O₂]Co(C₅H₅)(CO)* + CO, where the inhibitor's group is in square brackets", "vibrations": "estimated", "over_its_transition_state_from_the_bound_molecule": {"log10_prefactor_per_second_at_250_C": 12.3, "arrhenius_activation_energy_eV_at_250_C": {"r²SCAN+rVV10": 1.67, "rev-vdW-DF2": 1.74, "optB88-vdW": 1.65}, "log10_rate_constant_per_second": {"r²SCAN+rVV10": [-7.6, -3.8, -1.2], "rev-vdW-DF2": [-8.5, -4.6, -1.8], "optB88-vdW": [-7.4, -3.7, -1.1], "spread": [1.1, 0.9, 0.7]}}, "log10_reverse_rate_constant_per_second": {"r²SCAN+rVV10": [11.8, 11.8, 11.8], "rev-vdW-DF2": [10.0, 10.3, 10.6], "optB88-vdW": [9.7, 10.1, 10.4], "spread": [2.1, 1.7, 1.4]}, "desorption_of_its_by_product": "at once", "log10_chance_that_a_colliding_molecule_reacts_before_it_leaves": {"r²SCAN+rVV10": [-20.7, -17.8, -15.7], "rev-vdW-DF2": [-22.6, -19.2, -16.9], "optB88-vdW": [-19.2, -16.5, -14.6], "spread": [3.4, 2.7, 2.3]}, "log10_rate_per_site_per_second": {"r²SCAN+rVV10": [-16.5, -13.5, -11.5], "rev-vdW-DF2": [-18.3, -15.0, -12.7], "optB88-vdW": [-14.9, -12.2, -10.4], "spread": [3.4, 2.8, 2.3]}}]}}, "on_the_layer_with_one_molecule_missing": {"the_layer_alone": {"room_above_the_roomiest_site_Å": 2.8, "work_function_eV": 3.36, "dipole_e_Å": 1.28}, "binding": {"value": {"quantity": "adsorption energy of the whole precursor, which is negative where it binds", "eV": {"r²SCAN+rVV10": -0.69, "optB88-vdW": -0.78, "rev-vdW-DF2": -0.55}, "agreement": "The slab's 3 methods with dispersion agree on the sign, and span 0.23 eV, or 33% of r²SCAN+rVV10's value."}, "held_by": "no bond or hydrogen bond, going by distances", "shortest_distances_Å": {"its H to an inhibitor's O": 2.4}, "height_of_its_Co_above_the_undisturbed_layer's_highest_heavy_atom_Å": 2.1, "bader_charge_of_the_bound_molecule_e": 0.0}, "reactions": [{"sort": "scission of its Co–CO bond", "equation": "CoCp(CO)₂ → Co(C₅H₅)(CO)* + CO*"}, {"sort": "scission of its Co–C₅H₅ bond", "equation": "CoCp(CO)₂ → Co(CO)₂* + C₅H₅*", "outcome": "Its products didn't keep their bonds as DFT relaxed them."}, {"sort": "an attack at a lone pair of the inhibitor's O", "equation": "[C₂H₃O₂]* + CoCp(CO)₂ → [C₂H₃O₂]Co(C₅H₅)(CO)* + CO", "outcome": "DFT converged a saddle, which in the learned potential leads from the whole precursor to the products. On the way in between the inhibitors, the potential found no hump that lay above both its own top of the reaction and a level 1.1 eV under the gas.", "doubts": ["Its by-product was started where a simple model of dispersion holds it well, so it may bind more strongly elsewhere on the surface.", "Some of these results are doubtful; see the notes after them."], "values": [{"quantity": "energy of the saddle, from the layer and the gas apart", "eV": {"r²SCAN+rVV10": 1.09, "optB88-vdW": 1.02, "rev-vdW-DF2": 1.39}, "agreement": "The slab's 3 methods with dispersion agree on the sign, and span 0.37 eV, or 34% of r²SCAN+rVV10's value."}, {"quantity": "barrier, from the bound precursor to the saddle", "eV": {"r²SCAN+rVV10": 1.79, "optB88-vdW": 1.8, "rev-vdW-DF2": 1.93}, "agreement": "The slab's 3 methods with dispersion span 0.14 eV, or 8% of r²SCAN+rVV10's value."}, {"quantity": "reaction energy with all the products on the surface, from the layer and the gas apart", "eV": {"r²SCAN+rVV10": 0.99, "optB88-vdW": 0.74, "rev-vdW-DF2": 1.08}, "agreement": "The slab's 3 methods with dispersion agree on the sign, and span 0.34 eV, or 34% of r²SCAN+rVV10's value."}, {"quantity": "reaction energy with its last product in the gas, from the layer and the gas apart", "eV": {"r²SCAN+rVV10": 1.14, "optB88-vdW": 0.92, "rev-vdW-DF2": 1.2}, "agreement": "The slab's 3 methods with dispersion agree on the sign, and span 0.28 eV, or 25% of r²SCAN+rVV10's value."}], "states": [{"state": "the reaction's top", "energy_eV": 1.09, "lengths_Å": {"Co172–O132": 2.0, "Co172–C183": 2.87}, "height_of_its_Co_above_the_undisturbed_layer's_highest_heavy_atom_Å": 1.2, "bonded_neighbours_Å": {"O132": "C131 1.25, Co172 2.00", "Co172": "C185 1.76, C174 2.16, C173 2.17, C175 2.17, C177 2.17, C176 2.18, O132 2.00", "C183": "O184 1.13"}, "bader_charges_e": {"O132": -1.24, "Co172": 0.93, "C183": 1.16}, "moments_muB": {"cell": 1.6, "O132": 0.03, "Co172": 1.46, "C183": 0.02}, "work_function_eV": 3.69, "dipole_e_Å": 1.02}, {"state": "the products on the surface", "energy_eV": 0.99, "lengths_Å": {"Co172–O132": 1.9, "Co172–C183": 3.85}, "height_of_its_Co_above_the_undisturbed_layer's_highest_heavy_atom_Å": 1.0, "bonded_neighbours_Å": {"O132": "C131 1.26, Co172 1.90", "Co172": "C185 1.72, C174 2.03, C173 2.08, C176 2.10, C175 2.10, C177 2.12, O132 1.90", "C183": "O184 1.13"}, "bader_charges_e": {"O132": -1.2, "Co172": 0.84, "C183": 1.2}, "moments_muB": {"cell": 0.49, "O132": 0.01, "Co172": 0.45, "C183": 0.0}, "work_function_eV": 3.58, "dipole_e_Å": 1.11}, {"state": "the surface without what leaves", "energy_eV": 1.14, "lengths_Å": {"Co172–O132": 1.9}, "height_of_its_Co_above_the_undisturbed_layer's_highest_heavy_atom_Å": 1.0, "bonded_neighbours_Å": {"O132": "C131 1.26, Co172 1.90", "Co172": "C185 1.72, C174 2.02, C173 2.08, C176 2.10, C175 2.10, C177 2.12, O132 1.90"}, "bader_charges_e": {"O132": -1.2, "Co172": 0.84}, "moments_muB": {"cell": 0.52, "O132": 0.01, "Co172": 0.47}, "work_function_eV": 3.53, "dipole_e_Å": 1.15}], "positions_Å": {"the reaction's top": "C131 8.91 2.41 14.96; O132 9.11 3.38 15.72; Co172 10.15 3.35 17.42; C173 12.20 3.58 18.09; C174 11.54 2.58 18.89; C175 11.16 1.53 18.02; C176 11.57 1.87 16.70; C177 12.21 3.14 16.75; H178 12.58 4.52 18.46; H179 11.37 2.63 19.95; H180 10.64 0.63 18.32; H181 11.45 1.28 15.81; H182 12.59 3.67 15.89; C183 7.78 2.29 18.64; O184 7.20 2.80 19.47; C185 9.52 4.71 18.34; O186 9.28 5.59 19.05"}, "notes_on_the_results": {"doubts": ["The program warned of the electronic state or energy of the reaction's top (changed spin)."]}}], "not_searched": ["The clean face's reaction CoCp(CO)₂ → C₇H₄CoO₂* + H*, by C–H scission wasn't searched here."], "rates": {"celsius": [150, 250, 350], "gas_pressure_Pa": 10, "log10_collisions_with_a_site_per_second": [4.3, 4.2, 4.2], "the_whole_molecule": {"vibrations": "estimated", "entropy_of_adsorption_J_per_mol_K_at_250_C_and_1_bar": -175, "desorption": {"log10_prefactor_per_second_at_250_C": 17.2, "arrhenius_activation_energy_eV_at_250_C": {"r²SCAN+rVV10": 0.58, "rev-vdW-DF2": 0.43, "optB88-vdW": 0.67}, "log10_rate_constant_per_second": {"r²SCAN+rVV10": [10.2, 11.6, 12.5], "rev-vdW-DF2": [12.0, 13.0, "at once"], "optB88-vdW": [9.2, 10.7, 11.8], "spread": [2.8, 2.3, null]}}, "log10_share_of_sites_taken_if_it_did_not_react": {"r²SCAN+rVV10": [-6.0, -7.4, -8.3], "rev-vdW-DF2": [-7.7, -8.8, -9.5], "optB88-vdW": [-4.9, -6.5, -7.6], "spread": [2.8, 2.3, 1.9]}}, "reactions": [{"equation": "CoCp(CO)₂ → Co(C₅H₅)(CO)* + CO*"}, {"equation": "[C₂H₃O₂]* + CoCp(CO)₂ → [C₂H₃O₂]Co(C₅H₅)(CO)* + CO, where the inhibitor's group is in square brackets", "vibrations": "estimated", "over_its_transition_state_from_the_bound_molecule": {"log10_prefactor_per_second_at_250_C": 13.0, "arrhenius_activation_energy_eV_at_250_C": {"r²SCAN+rVV10": 1.72, "rev-vdW-DF2": 1.87, "optB88-vdW": 1.74}, "log10_rate_constant_per_second": {"r²SCAN+rVV10": [-7.5, -3.6, -0.9], "rev-vdW-DF2": [-9.2, -5.0, -2.1], "optB88-vdW": [-7.7, -3.7, -1.1], "spread": [1.7, 1.4, 1.2]}}, "log10_reverse_rate_constant_per_second": {"r²SCAN+rVV10": [11.6, 11.8, 11.9], "rev-vdW-DF2": [9.1, 9.8, 10.3], "optB88-vdW": [9.5, 10.1, 10.5], "spread": [2.5, 2.0, 1.6]}, "desorption_of_its_by_product": "at once", "log10_chance_that_a_colliding_molecule_reacts_before_it_leaves": {"r²SCAN+rVV10": [-17.7, -15.2, -13.4], "rev-vdW-DF2": [-21.2, -18.0, -15.8], "optB88-vdW": [-16.9, -14.5, -12.8], "spread": [4.3, 3.5, 3.0]}, "log10_rate_per_site_per_second_if_it_were_the_only_reaction": {"r²SCAN+rVV10": [-13.4, -10.9, -9.2], "rev-vdW-DF2": [-16.9, -13.8, -11.6], "optB88-vdW": [-12.6, -10.3, -8.6], "spread": [4.3, 3.5, 3.0]}}]}}, "run_times": ["annealing of the layer with the learned potential PET-MAD and D3(BJ), 2 runs (171 to 178 atoms): 677 to 1,304 s each on 16 vCPUs (AMD EPYC).", "search for the precursor's poses on the layer with the learned potential PET-MAD and D3(BJ), 2 runs (186 to 193 atoms): 1,009 to 1,051 s each on 16 vCPUs (Intel Xeon).", "search for the precursor's reaction in the layer with the learned potential PET-MAD and D3(BJ), 6 runs (186 to 193 atoms): 2,753 to 5,034 s each on 16 vCPUs (AMD EPYC, Intel Xeon).", "r²SCAN+rVV10 relaxation of a molecule in the DFT code, with the learned potential PET-MAD choosing the steps, 2 runs (2 to 15 atoms): 14 to 67 s each on 8 vCPUs (AMD EPYC).", "r²SCAN+rVV10 single point of a molecule in the DFT code, with a search for lower electronic states, 2 runs (2 to 15 atoms): 18 to 51 s each on 8 vCPUs (AMD EPYC).", "r²SCAN+rVV10 relaxation, with the learned potential PET-MAD choosing the steps, 17 runs (171 to 193 atoms): 133 to 2,918 s each on 16 vCPUs (AMD EPYC, Intel Xeon).", "anneals by molecular dynamics, and relaxations with a learned potential, and not DFT, 6 runs (186 to 193 atoms): 125 to 221 s each on one shared H100.", "r²SCAN+rVV10 single point, with a search for lower electronic states, 12 runs (171 to 193 atoms): 1,613 to 7,057 s each on 16 vCPUs (AMD EPYC, Intel Xeon).", "r²SCAN+rVV10 search for a saddle in the DFT code, with the learned potential PET-MAD choosing the steps, 6 runs (186 to 193 atoms): 694 to 7,127 s each on 16 vCPUs (AMD EPYC, Intel Xeon).", "r²SCAN+rVV10 search for a saddle in the DFT code, with the learned potential PET-MAD choosing the steps, 3 runs (186 to 193 atoms): 1,303 to 4,802 s each on 32 vCPUs (AMD EPYC, Intel Xeon).", "r²SCAN+rVV10 single point, with a search for lower electronic states, 9 runs (184 to 193 atoms): 683 to 1,750 s each on 32 vCPUs (AMD EPYC, Intel Xeon).", "r²SCAN+rVV10 relaxation, with the learned potential PET-MAD choosing the steps, 7 runs (184 to 193 atoms): 672 to 2,482 s each on 32 vCPUs (AMD EPYC, Intel Xeon).", "rev-vdW-DF2 single point, with a search for lower electronic states, 2 runs (171 to 178 atoms): 655 to 756 s each on 16 vCPUs (AMD EPYC).", "optB88-vdW single point, with a search for lower electronic states, 2 runs (171 to 178 atoms): 840 to 943 s each on 16 vCPUs (AMD EPYC).", "rev-vdW-DF2 single point of a molecule in the DFT code, with a search for lower electronic states, 2 runs (2 to 15 atoms): 12 to 25 s each on 8 vCPUs (AMD EPYC).", "optB88-vdW single point of a molecule in the DFT code, with a search for lower electronic states, 2 runs (2 to 15 atoms): 10 to 26 s each on 8 vCPUs (AMD EPYC).", "a run of the DFT code that needed more memory, 4 runs (186 to 193 atoms): 1,157 to 4,628 s each on 16 vCPUs (AMD EPYC, Intel Xeon).", "rev-vdW-DF2 single point, with a search for lower electronic states, 11 runs (184 to 193 atoms): 402 to 699 s each on 32 vCPUs (AMD EPYC, Intel Xeon).", "optB88-vdW single point, with a search for lower electronic states, 11 runs (184 to 193 atoms): 394 to 1,123 s each on 32 vCPUs (AMD EPYC, Intel Xeon)."]}